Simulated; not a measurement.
{"material": "amorphous Ta₀.₆Si₀.₄O₁.₄N₀.₆ on 4H-SiC", "family": "amorphous insulators on GaN and silicon carbide", "design": {"channel": "4H-SiC", "host": "Ta", "guest": "Si", "share": 0.4, "nitrogen": 0.3}, "what": "one periodic stack of amorphous Ta₀.₆Si₀.₄O₁.₄N₀.₆ and 4H-SiC(0001), with two interfaces", "formula": "Ta21C120H24N25O55Si134", "method": "Quenched from the melt with the learned potential PET-MAD, and partly relaxed in r²SCAN with the channel's inner planes held. The barriers use this stack's line-up, HSE06 edges for the channel, and dielectric-dependent PBE0 edges for the vibrating glass. The channel is two mirrored halves, whose backs are capped with hydrogen and face each other across a gap.", "check_against_measurements": {"summary": "Barriers for holes were compared with 18 photoemission values from three groups, mostly of simple oxides on GaN. A change of insulator within one group's values was 0.63 eV off, against 1.03 eV for predicting no change, but among the metal oxides alone it was hardly better than predicting no change. Barriers for electrons failed the same check (1.6 eV off, no better than no change), and oxynitrides, the interface's own dipole and the other properties are unchecked.", "properties": {"barrier for holes": {"bar": "missed, with an error in a change of 0.63 eV, where 0.5 was allowed and predicting no change gives 1.03", "least_change_taken_as_resolved": "0.65 eV"}}, "failed": {"barrier for electrons": "an error in a change of 1.63 eV, against a bar of 0.50 and 1.60 for predicting no change"}}, "known_limit": "Against 12 measured cases on GaN and SiC, ten of this method's conduction edges were within about 0.8 eV, as often high as low. MgO's was about 3 eV too low, and that of an oxide of Al and Ti 1.5 eV too high. So a change in the barrier for electrons between insulators was no better than predicting none.", "caveats": ["By our own rule, a cell is partly crystallised if its cations' strongest Bragg peak is over half a perfect crystal's. Glassy ones have 0.15 to 0.4 of it, and some lie between.", "The hybrid's gaps of these glasses can miss those of real films by about 2 eV either way. Silica's is 9.9 eV against a measured 8.9 (Afanas'ev and Stesmans, 2000), and MgO's barriers on GaN are 2.3 eV for holes and 0.1 for electrons, against a measured 1.2 and 2.8 (Supardan and colleagues, 2019)."], "quench_ps": 14.1, "partly_crystallised": false, "strongest_bragg_peak_of_the_cations": 0.228, "barriers_ev": {"electrons": 0.224, "holes": 1.129}, "r2scan_gap_at_one_k_point_ev": 2.08, "largest_force_left_ev_angstrom": 0.06, "structure_from_learned_potential": {"lattice_angstrom": [[9.228, 5.328, 0.0], [-9.228, 5.328, 0.0], [0.0, 0.0, 45.781]], "sites_fractional": [["Si", 1.0, 0.5015, 0.5995], ["Si", 0.1677, 0.8369, 0.5977], ["Si", 0.0041, 0.0037, 0.5985], ["Si", 0.1618, 0.33, 0.5967], ["Si", 0.3285, 0.6655, 0.6004], ["Si", 0.3317, 0.1713, 0.5949], ["Si", 0.503, 0.5066, 0.5999], ["Si", 0.671, 0.8414, 0.6018], ["Si", 0.4992, 0.0057, 0.5999], ["Si", 0.6578, 0.3298, 0.6006], ["Si", 0.8301, 0.6692, 0.6007], ["Si", 0.8306, 0.1684, 0.5969], ["C", 0.1656, 0.6682, 0.5852], ["C", 0.3339, 0.002, 0.5839], ["C", 0.1638, 0.1675, 0.5825], ["C", 0.3321, 0.5012, 0.5861], ["C", 0.499, 0.8353, 0.588], ["C", 0.5008, 0.3397, 0.5846], ["C", 0.6676, 0.6735, 0.5856], ["C", 0.835, 0.0021, 0.5854], ["C", 0.6634, 0.1686, 0.5846], ["C", 0.8299, 0.4995, 0.5878], ["C", 0.9984, 0.833, 0.5855], ["C", 0.9978, 0.3361, 0.5843], ["Si", 0.1665, 0.6668, 0.5438], ["Si", 0.3338, 0.9999, 0.5432], ["Si", 0.1656, 0.1665, 0.5424], ["Si", 0.3337, 0.5006, 0.5441], ["Si", 0.5, 0.8335, 0.5448], ["Si", 0.501, 0.3353, 0.5436], ["Si", 0.6671, 0.6685, 0.5443], ["Si", 0.8333, 0.9994, 0.5439], ["Si", 0.6655, 0.1671, 0.5436], ["Si", 0.8323, 0.4997, 0.5448], ["Si", 0.9991, 0.8329, 0.5439], ["Si", 0.9994, 0.334, 0.5433], ["C", 0.1667, 0.5, 0.53], ["C", 0.3333, 0.8333, 0.53], ["C", 0.1667, 1.0, 0.53], ["C", 0.3333, 0.3333, 0.53], ["C", 0.5, 0.6667, 0.53], ["C", 0.5, 0.1667, 0.53], ["C", 0.6667, 0.5, 0.53], ["C", 0.8333, 0.8333, 0.53], ["C", 0.6667, 1.0, 0.53], ["C", 0.8333, 0.3333, 0.53], ["C", 0.0, 0.6667, 0.53], ["C", 0.0, 0.1667, 0.53], ["Si", 0.1667, 0.5, 0.4886], ["Si", 0.3333, 0.8333, 0.4886], ["Si", 0.1667, 1.0, 0.4886], ["Si", 0.3333, 0.3333, 0.4886], ["Si", 0.5, 0.6667, 0.4886], ["Si", 0.5, 0.1667, 0.4886], ["Si", 0.6667, 0.5, 0.4886], ["Si", 0.8333, 0.8333, 0.4886], ["Si", 0.6667, 1.0, 0.4886], ["Si", 0.8333, 0.3333, 0.4886], ["Si", 0.0, 0.6667, 0.4886], ["Si", 0.0, 0.1667, 0.4886], ["C", 0.1667, 0.6667, 0.4748], ["C", 0.3333, 0.0, 0.4748], ["C", 0.1667, 0.1667, 0.4748], ["C", 0.3333, 0.5, 0.4748], ["C", 0.5, 0.8333, 0.4748], ["C", 0.5, 0.3333, 0.4748], ["C", 0.6667, 0.6667, 0.4748], ["C", 0.8333, 0.0, 0.4748], ["C", 0.6667, 0.1667, 0.4748], ["C", 0.8333, 0.5, 0.4748], ["C", 0.0, 0.8333, 0.4748], ["C", 0.0, 0.3333, 0.4748], ["Si", 0.1667, 0.6667, 0.4336], ["Si", 0.3333, 0.0, 0.4336], ["Si", 0.1667, 0.1667, 0.4336], ["Si", 0.3333, 0.5, 0.4336], ["Si", 0.5, 0.8333, 0.4336], ["Si", 0.5, 0.3333, 0.4336], ["Si", 0.6667, 0.6667, 0.4336], ["Si", 0.8333, 0.0, 0.4336], ["Si", 0.6667, 0.1667, 0.4336], ["Si", 0.8333, 0.5, 0.4336], ["Si", 0.0, 0.8333, 0.4336], ["Si", 0.0, 0.3333, 0.4336], ["C", 1.0, 0.5, 0.42], ["C", 0.1667, 0.8333, 0.42], ["C", 0.0, 0.0, 0.42], ["C", 0.1667, 0.3333, 0.42], ["C", 0.3333, 0.6667, 0.42], ["C", 0.3333, 0.1667, 0.42], ["C", 0.5, 0.5, 0.42], ["C", 0.6667, 0.8333, 0.42], ["C", 0.5, 1.0, 0.42], ["C", 0.6667, 0.3333, 0.42], ["C", 0.8333, 0.6667, 0.42], ["C", 0.8333, 0.1667, 0.42], ["Si", 1.0, 0.5, 0.3786], ["Si", 0.1667, 0.8333, 0.3786], ["Si", 0.0, 0.0, 0.3786], ["Si", 0.1667, 0.3333, 0.3786], ["Si", 0.3333, 0.6667, 0.3786], ["Si", 0.3333, 0.1667, 0.3786], ["Si", 0.5, 0.5, 0.3786], ["Si", 0.6667, 0.8333, 0.3786], ["Si", 0.5, 1.0, 0.3786], ["Si", 0.6667, 0.3333, 0.3786], ["Si", 0.8333, 0.6667, 0.3786], ["Si", 0.8333, 0.1667, 0.3786], ["C", 0.1667, 0.6667, 0.3648], ["C", 0.3333, 0.0, 0.3648], ["C", 0.1667, 0.1667, 0.3648], ["C", 0.3333, 0.5, 0.3648], ["C", 0.5, 0.8333, 0.3648], ["C", 0.5, 0.3333, 0.3648], ["C", 0.6667, 0.6667, 0.3648], ["C", 0.8333, 0.0, 0.3648], ["C", 0.6667, 0.1667, 0.3648], ["C", 0.8333, 0.5, 0.3648], ["C", 0.0, 0.8333, 0.3648], ["C", 0.0, 0.3333, 0.3648], ["H", 0.1667, 0.6667, 0.3415], ["H", 0.3333, 0.0, 0.3415], ["H", 0.1667, 0.1667, 0.3415], ["H", 0.3333, 0.5, 0.3415], ["H", 0.5, 0.8333, 0.3415], ["H", 0.5, 0.3333, 0.3415], ["H", 0.6667, 0.6667, 0.3415], ["H", 0.8333, 0.0, 0.3415], ["H", 0.6667, 0.1667, 0.3415], ["H", 0.8333, 0.5, 0.3415], ["H", 0.0, 0.8333, 0.3415], ["H", 0.0, 0.3333, 0.3415], ["Si", 0.012, 0.5108, 0.0004], ["Si", 0.1665, 0.8363, 0.0004], ["Si", 0.001, 0.0078, 0.0003], ["Si", 0.1688, 0.3405, 0.0022], ["Si", 0.3399, 0.6723, 0.0028], ["Si", 0.3291, 0.1706, 0.9964], ["Si", 0.4978, 0.501, 0.0002], ["Si", 0.6631, 0.835, 0.9989], ["Si", 0.5011, 0.0028, 0.9994], ["Si", 0.6688, 0.3367, 0.9998], ["Si", 0.8331, 0.6687, 0.9964], ["Si", 0.8373, 0.1728, 0.0014], ["C", 0.1725, 0.6747, 0.0153], ["C", 0.3332, 0.0059, 0.0118], ["C", 0.1676, 0.1704, 0.0143], ["C", 0.3353, 0.5032, 0.0154], ["C", 0.5036, 0.8399, 0.0151], ["C", 0.4993, 0.3338, 0.0124], ["C", 0.6672, 0.6685, 0.0119], ["C", 0.8324, 0.002, 0.0133], ["C", 0.6686, 0.1703, 0.0137], ["C", 0.8377, 0.5053, 0.012], ["C", 0.998, 0.8371, 0.0121], ["C", 0.002, 0.3396, 0.0146], ["Si", 0.1676, 0.6682, 0.0557], ["Si", 0.3333, 0.0016, 0.0541], ["Si", 0.1674, 0.1669, 0.0551], ["Si", 0.3338, 0.5003, 0.0558], ["Si", 0.501, 0.8349, 0.0555], ["Si", 0.4992, 0.3327, 0.0543], ["Si", 0.667, 0.6669, 0.0542], ["Si", 0.8328, 0.9999, 0.0549], ["Si", 0.6669, 0.167, 0.055], ["Si", 0.834, 0.5013, 0.0542], ["Si", 0.9991, 0.8337, 0.0543], ["Si", 0.0002, 0.3345, 0.0555], ["C", 0.1667, 0.5, 0.0686], ["C", 0.3333, 0.8333, 0.0686], ["C", 0.1667, 1.0, 0.0686], ["C", 0.3333, 0.3333, 0.0686], ["C", 0.5, 0.6667, 0.0686], ["C", 0.5, 0.1667, 0.0686], ["C", 0.6667, 0.5, 0.0686], ["C", 0.8333, 0.8333, 0.0686], ["C", 0.6667, 1.0, 0.0686], ["C", 0.8333, 0.3333, 0.0686], ["C", 0.0, 0.6667, 0.0686], ["C", 0.0, 0.1667, 0.0686], ["Si", 0.1667, 0.5, 0.11], ["Si", 0.3333, 0.8333, 0.11], ["Si", 0.1667, 1.0, 0.11], ["Si", 0.3333, 0.3333, 0.11], ["Si", 0.5, 0.6667, 0.11], ["Si", 0.5, 0.1667, 0.11], ["Si", 0.6667, 0.5, 0.11], ["Si", 0.8333, 0.8333, 0.11], ["Si", 0.6667, 1.0, 0.11], ["Si", 0.8333, 0.3333, 0.11], ["Si", 0.0, 0.6667, 0.11], ["Si", 0.0, 0.1667, 0.11], ["C", 0.1667, 0.6667, 0.1238], ["C", 0.3333, 0.0, 0.1238], ["C", 0.1667, 0.1667, 0.1238], ["C", 0.3333, 0.5, 0.1238], ["C", 0.5, 0.8333, 0.1238], ["C", 0.5, 0.3333, 0.1238], ["C", 0.6667, 0.6667, 0.1238], ["C", 0.8333, 0.0, 0.1238], ["C", 0.6667, 0.1667, 0.1238], ["C", 0.8333, 0.5, 0.1238], ["C", 0.0, 0.8333, 0.1238], ["C", 0.0, 0.3333, 0.1238], ["Si", 0.1667, 0.6667, 0.165], ["Si", 0.3333, 0.0, 0.165], ["Si", 0.1667, 0.1667, 0.165], ["Si", 0.3333, 0.5, 0.165], ["Si", 0.5, 0.8333, 0.165], ["Si", 0.5, 0.3333, 0.165], ["Si", 0.6667, 0.6667, 0.165], ["Si", 0.8333, 0.0, 0.165], ["Si", 0.6667, 0.1667, 0.165], ["Si", 0.8333, 0.5, 0.165], ["Si", 0.0, 0.8333, 0.165], ["Si", 0.0, 0.3333, 0.165], ["C", 1.0, 0.5, 0.1786], ["C", 0.1667, 0.8333, 0.1786], ["C", 0.0, 0.0, 0.1786], ["C", 0.1667, 0.3333, 0.1786], ["C", 0.3333, 0.6667, 0.1786], ["C", 0.3333, 0.1667, 0.1786], ["C", 0.5, 0.5, 0.1786], ["C", 0.6667, 0.8333, 0.1786], ["C", 0.5, 1.0, 0.1786], ["C", 0.6667, 0.3333, 0.1786], ["C", 0.8333, 0.6667, 0.1786], ["C", 0.8333, 0.1667, 0.1786], ["Si", 1.0, 0.5, 0.22], ["Si", 0.1667, 0.8333, 0.22], ["Si", 0.0, 0.0, 0.22], ["Si", 0.1667, 0.3333, 0.22], ["Si", 0.3333, 0.6667, 0.22], ["Si", 0.3333, 0.1667, 0.22], ["Si", 0.5, 0.5, 0.22], ["Si", 0.6667, 0.8333, 0.22], ["Si", 0.5, 1.0, 0.22], ["Si", 0.6667, 0.3333, 0.22], ["Si", 0.8333, 0.6667, 0.22], ["Si", 0.8333, 0.1667, 0.22], ["C", 0.1667, 0.6667, 0.2338], ["C", 0.3333, 0.0, 0.2338], ["C", 0.1667, 0.1667, 0.2338], ["C", 0.3333, 0.5, 0.2338], ["C", 0.5, 0.8333, 0.2338], ["C", 0.5, 0.3333, 0.2338], ["C", 0.6667, 0.6667, 0.2338], ["C", 0.8333, 0.0, 0.2338], ["C", 0.6667, 0.1667, 0.2338], ["C", 0.8333, 0.5, 0.2338], ["C", 0.0, 0.8333, 0.2338], ["C", 0.0, 0.3333, 0.2338], ["H", 0.1667, 0.6667, 0.2571], ["H", 0.3333, 0.0, 0.2571], ["H", 0.1667, 0.1667, 0.2571], ["H", 0.3333, 0.5, 0.2571], ["H", 0.5, 0.8333, 0.2571], ["H", 0.5, 0.3333, 0.2571], ["H", 0.6667, 0.6667, 0.2571], ["H", 0.8333, 0.0, 0.2571], ["H", 0.6667, 0.1667, 0.2571], ["H", 0.8333, 0.5, 0.2571], ["H", 0.0, 0.8333, 0.2571], ["H", 0.0, 0.3333, 0.2571], ["O", 0.635, 0.2418, 0.8527], ["O", 0.6767, 0.929, 0.7037], ["O", 0.1185, 0.4097, 0.8127], ["Ta", 0.9053, 0.2916, 0.8177], ["Si", 0.481, 0.7953, 0.7874], ["Ta", 0.1508, 0.0518, 0.9252], ["N", 0.3918, 0.361, 0.7973], ["N", 0.4505, 0.1005, 0.7714], ["Ta", 0.6538, 0.2262, 0.7656], ["O", 0.0185, 0.5065, 0.6356], ["N", 0.3151, 0.1065, 0.8309], ["O", 0.6226, 0.8537, 0.7664], ["Si", 0.5424, 0.162, 0.6585], ["Si", 0.4732, 0.517, 0.7166], ["N", 0.4006, 0.5883, 0.8528], ["N", 0.5152, 0.0052, 0.9621], ["O", 0.3561, 0.8036, 0.7695], ["Ta", 0.7293, 0.4663, 0.8439], ["O", 0.9284, 0.4613, 0.8426], ["N", 0.3056, 0.182, 0.958], ["O", 0.7346, 0.2576, 0.9064], ["O", 0.6418, 0.0028, 0.9167], ["O", 0.9952, 0.7206, 0.7253], ["N", 0.0597, 0.1752, 0.9155], ["Ta", 0.6703, 0.6895, 0.6601], ["O", 0.4769, 0.3716, 0.7078], ["N", 0.0088, 0.6177, 0.918], ["Si", 0.3238, 0.3535, 0.9491], ["Si", 0.3423, 0.2142, 0.7006], ["Si", 0.1425, 0.7168, 0.7163], ["O", 0.6262, 0.3043, 0.6361], ["O", 0.0313, 0.0118, 0.634], ["O", 0.1512, 0.6737, 0.6825], ["O", 0.5226, 0.5295, 0.6353], ["N", 0.1661, 0.3385, 0.9646], ["N", 0.8581, 0.1865, 0.9629], ["Ta", 0.6756, 0.0989, 0.8765], ["Ta", 0.1915, 0.0108, 0.6555], ["Si", 0.3208, 0.9269, 0.7589], ["N", 0.5254, 0.3999, 0.8644], ["O", 0.6713, 0.3231, 0.964], ["O", 0.0039, 0.0387, 0.9639], ["Ta", 0.2917, 0.4249, 0.8268], ["O", 0.0376, 0.2649, 0.7499], ["Si", 0.1374, 0.6858, 0.9443], ["N", 0.9949, 0.8735, 0.9143], ["N", 0.7628, 0.3243, 0.7994], ["O", 0.9243, 0.3832, 0.7091], ["O", 0.8316, 0.6635, 0.9607], ["O", 0.2891, 0.7688, 0.9266], ["N", 0.6759, 0.1745, 0.6817], ["O", 0.1142, 0.1428, 0.7895], ["Ta", 0.4882, 0.5376, 0.8878], ["O", 0.7793, 0.7584, 0.6963], ["N", 0.599, 0.6082, 0.7438], ["O", 0.7386, 0.1524, 0.74], ["Ta", 0.2869, 0.1281, 0.7912], ["N", 0.9532, 0.1593, 0.6821], ["N", 0.9182, 0.9608, 0.7478], ["O", 0.5061, 0.6171, 0.6881], ["O", 0.3599, 0.6788, 0.9679], ["O", 0.6841, 0.3466, 0.7327], ["Ta", 0.4283, 0.1765, 0.8635], ["N", 0.326, 0.4026, 0.9125], ["Ta", 0.5559, 0.542, 0.7848], ["O", 0.176, 0.8515, 0.6339], ["Ta", 0.8603, 0.6776, 0.9171], ["Si", 0.0126, 0.193, 0.9505], ["O", 0.158, 0.4406, 0.6775], ["O", 0.8179, 0.1578, 0.6318], ["O", 0.0855, 0.9473, 0.6899], ["O", 0.3066, 0.4599, 0.7271], ["Ta", 0.4315, 0.796, 0.8582], ["Ta", 0.7235, 0.8297, 0.7309], ["O", 0.4614, 0.006, 0.8738], ["O", 0.0573, 0.5413, 0.9658], ["O", 0.8152, 0.6716, 0.6366], ["N", 0.1713, 0.9339, 0.7732], ["Si", 0.9781, 0.1147, 0.7692], ["N", 0.4711, 0.8525, 0.8209], ["N", 0.7006, 0.5696, 0.8125], ["O", 0.8732, 0.1318, 0.7928], ["O", 0.2125, 0.7161, 0.8647], ["O", 0.1964, 0.2959, 0.8596], ["O", 0.1523, 0.8229, 0.9645], ["O", 0.6571, 0.619, 0.9098], ["O", 0.6434, 0.9166, 0.8657], ["Ta", 0.1084, 0.4121, 0.7226], ["O", 0.4792, 0.7198, 0.903], ["O", 0.3209, 0.168, 0.6295], ["N", 0.6875, 0.8571, 0.6408], ["O", 0.4697, 0.4809, 0.9646], ["O", 0.303, 0.6513, 0.6365], ["Si", 0.1597, 0.326, 0.8932], ["O", 0.2301, 0.2337, 0.6779], ["Ta", 0.4872, 0.8199, 0.9383], ["Ta", 0.0347, 0.5719, 0.8779], ["Si", 0.1591, 0.5752, 0.6569], ["O", 0.6428, 0.8286, 0.9635], ["O", 0.2468, 0.1391, 0.7299], ["Si", 0.7556, 0.2669, 0.7123], ["O", 0.8499, 0.1868, 0.8527], ["O", 0.288, 0.1112, 0.8953], ["O", 0.5036, 0.0236, 0.636], ["O", 0.4348, 0.6227, 0.7947], ["O", 0.1472, 0.5904, 0.7368], ["O", 0.0843, 0.4255, 0.8902], ["N", 0.2667, 0.8877, 0.7243], ["Si", 0.1092, 0.2696, 0.6654], ["Ta", 0.0863, 0.9269, 0.7328], ["N", 0.8484, 0.5973, 0.8744], ["Ta", 0.686, 0.1719, 0.9439], ["Ta", 0.7655, 0.0548, 0.6682], ["N", 0.3895, 0.1166, 0.6786], ["O", 0.1403, 0.3112, 0.6317]]}, "structure_after_r2scan": {"lattice_angstrom": [[9.228, 5.328, 0.0], [-9.228, 5.328, 0.0], [0.0, 0.0, 45.781]], "sites_fractional": [["Si", 0.0001, 0.4982, 0.5992], ["Si", 0.1675, 0.8335, 0.5971], ["Si", 0.0042, 0.0008, 0.5983], ["Si", 0.1627, 0.3272, 0.5965], ["Si", 0.3283, 0.6623, 0.6], ["Si", 0.3315, 0.1675, 0.5951], ["Si", 0.5024, 0.5031, 0.5995], ["Si", 0.6708, 0.8375, 0.6015], ["Si", 0.4993, 0.0017, 0.5994], ["Si", 0.6581, 0.3257, 0.6006], ["Si", 0.8299, 0.6655, 0.6004], ["Si", 0.8311, 0.1649, 0.597], ["C", 0.1655, 0.6654, 0.585], ["C", 0.3342, 0.9993, 0.5838], ["C", 0.1645, 0.1651, 0.5826], ["C", 0.3321, 0.4984, 0.5859], ["C", 0.4988, 0.8319, 0.5878], ["C", 0.5007, 0.3362, 0.5848], ["C", 0.6674, 0.67, 0.5854], ["C", 0.8351, 0.9993, 0.5853], ["C", 0.6645, 0.1657, 0.5846], ["C", 0.8298, 0.4963, 0.5878], ["C", 0.998, 0.8303, 0.5853], ["C", 0.9981, 0.3329, 0.5844], ["Si", 0.1665, 0.6663, 0.5437], ["Si", 0.3339, 0.9996, 0.5431], ["Si", 0.1657, 0.1661, 0.5425], ["Si", 0.3336, 0.4999, 0.544], ["Si", 0.4999, 0.8328, 0.5448], ["Si", 0.5009, 0.3346, 0.5437], ["Si", 0.667, 0.6679, 0.5442], ["Si", 0.8335, 0.999, 0.5439], ["Si", 0.6658, 0.1667, 0.5437], ["Si", 0.8322, 0.4989, 0.5448], ["Si", 0.9989, 0.8324, 0.5439], ["Si", 0.9993, 0.3333, 0.5434], ["C", 0.1667, 0.5, 0.53], ["C", 0.3333, 0.8333, 0.53], ["C", 0.1667, 1.0, 0.53], ["C", 0.3333, 0.3333, 0.53], ["C", 0.5, 0.6667, 0.53], ["C", 0.5, 0.1667, 0.53], ["C", 0.6667, 0.5, 0.53], ["C", 0.8333, 0.8333, 0.53], ["C", 0.6667, 1.0, 0.53], ["C", 0.8333, 0.3333, 0.53], ["C", 0.0, 0.6667, 0.53], ["C", 0.0, 0.1667, 0.53], ["Si", 0.1667, 0.5, 0.4886], ["Si", 0.3333, 0.8333, 0.4886], ["Si", 0.1667, 1.0, 0.4886], ["Si", 0.3333, 0.3333, 0.4886], ["Si", 0.5, 0.6667, 0.4886], ["Si", 0.5, 0.1667, 0.4886], ["Si", 0.6667, 0.5, 0.4886], ["Si", 0.8333, 0.8333, 0.4886], ["Si", 0.6667, 1.0, 0.4886], ["Si", 0.8333, 0.3333, 0.4886], ["Si", 0.0, 0.6667, 0.4886], ["Si", 0.0, 0.1667, 0.4886], ["C", 0.1667, 0.6667, 0.4748], ["C", 0.3333, 0.0, 0.4748], ["C", 0.1667, 0.1667, 0.4748], ["C", 0.3333, 0.5, 0.4748], ["C", 0.5, 0.8333, 0.4748], ["C", 0.5, 0.3333, 0.4748], ["C", 0.6667, 0.6667, 0.4748], ["C", 0.8333, 0.0, 0.4748], ["C", 0.6667, 0.1667, 0.4748], ["C", 0.8333, 0.5, 0.4748], ["C", 0.0, 0.8333, 0.4748], ["C", 0.0, 0.3333, 0.4748], ["Si", 0.1667, 0.6667, 0.4336], ["Si", 0.3333, 0.0, 0.4336], ["Si", 0.1667, 0.1667, 0.4336], ["Si", 0.3333, 0.5, 0.4336], ["Si", 0.5, 0.8333, 0.4336], ["Si", 0.5, 0.3333, 0.4336], ["Si", 0.6667, 0.6667, 0.4336], ["Si", 0.8333, 0.0, 0.4336], ["Si", 0.6667, 0.1667, 0.4336], ["Si", 0.8333, 0.5, 0.4336], ["Si", 0.0, 0.8333, 0.4336], ["Si", 0.0, 0.3333, 0.4336], ["C", 1.0, 0.5, 0.42], ["C", 0.1667, 0.8333, 0.42], ["C", 0.0, 0.0, 0.42], ["C", 0.1667, 0.3333, 0.42], ["C", 0.3333, 0.6667, 0.42], ["C", 0.3333, 0.1667, 0.42], ["C", 0.5, 0.5, 0.42], ["C", 0.6667, 0.8333, 0.42], ["C", 0.5, 1.0, 0.42], ["C", 0.6667, 0.3333, 0.42], ["C", 0.8333, 0.6667, 0.42], ["C", 0.8333, 0.1667, 0.42], ["Si", 1.0, 0.5, 0.3786], ["Si", 0.1667, 0.8333, 0.3786], ["Si", 0.0, 0.0, 0.3786], ["Si", 0.1667, 0.3333, 0.3786], ["Si", 0.3333, 0.6667, 0.3786], ["Si", 0.3333, 0.1667, 0.3786], ["Si", 0.5, 0.5, 0.3786], ["Si", 0.6667, 0.8333, 0.3786], ["Si", 0.5, 1.0, 0.3786], ["Si", 0.6667, 0.3333, 0.3786], ["Si", 0.8333, 0.6667, 0.3786], ["Si", 0.8333, 0.1667, 0.3786], ["C", 0.1667, 0.6667, 0.3648], ["C", 0.3333, 0.0, 0.3648], ["C", 0.1667, 0.1667, 0.3648], ["C", 0.3333, 0.5, 0.3648], ["C", 0.5, 0.8333, 0.3648], ["C", 0.5, 0.3333, 0.3648], ["C", 0.6667, 0.6667, 0.3648], ["C", 0.8333, 0.0, 0.3648], ["C", 0.6667, 0.1667, 0.3648], ["C", 0.8333, 0.5, 0.3648], ["C", 0.0, 0.8333, 0.3648], ["C", 0.0, 0.3333, 0.3648], ["H", 0.1667, 0.6667, 0.3415], ["H", 0.3333, 0.0, 0.3415], ["H", 0.1667, 0.1667, 0.3415], ["H", 0.3333, 0.5, 0.3415], ["H", 0.5, 0.8333, 0.3415], ["H", 0.5, 0.3333, 0.3415], ["H", 0.6667, 0.6667, 0.3415], ["H", 0.8333, 0.0, 0.3415], ["H", 0.6667, 0.1667, 0.3415], ["H", 0.8333, 0.5, 0.3415], ["H", 0.0, 0.8333, 0.3415], ["H", 0.0, 0.3333, 0.3415], ["Si", 0.0108, 0.5074, 0.0003], ["Si", 0.166, 0.8328, 0.0001], ["Si", 0.0003, 0.0034, 0.0007], ["Si", 0.1672, 0.3364, 0.0018], ["Si", 0.3377, 0.6688, 0.0026], ["Si", 0.3288, 0.1667, 0.9968], ["Si", 0.4964, 0.4971, 1.0], ["Si", 0.6614, 0.8299, 0.9991], ["Si", 0.5002, 0.9987, 0.9992], ["Si", 0.6681, 0.3333, 0.9996], ["Si", 0.8323, 0.6642, 0.9967], ["Si", 0.837, 0.1691, 0.0011], ["C", 0.1711, 0.6718, 0.0153], ["C", 0.3328, 0.0019, 0.0117], ["C", 0.1668, 0.1674, 0.0144], ["C", 0.3341, 0.5004, 0.015], ["C", 0.5022, 0.8361, 0.015], ["C", 0.4994, 0.3313, 0.0125], ["C", 0.6664, 0.6647, 0.0119], ["C", 0.8312, 0.9982, 0.0132], ["C", 0.6679, 0.167, 0.0135], ["C", 0.8368, 0.5015, 0.012], ["C", 0.9979, 0.8336, 0.012], ["C", 0.0011, 0.3365, 0.0143], ["Si", 0.1675, 0.6679, 0.0556], ["Si", 0.3332, 0.0007, 0.0541], ["Si", 0.1672, 0.1665, 0.0551], ["Si", 0.3335, 0.4998, 0.0556], ["Si", 0.5006, 0.8343, 0.0554], ["Si", 0.4994, 0.3323, 0.0543], ["Si", 0.6667, 0.666, 0.0541], ["Si", 0.8324, 0.9992, 0.0548], ["Si", 0.6668, 0.1664, 0.0549], ["Si", 0.8339, 0.5004, 0.0542], ["Si", 0.9991, 0.8331, 0.0543], ["Si", 0.0, 0.334, 0.0554], ["C", 0.1667, 0.5, 0.0686], ["C", 0.3333, 0.8333, 0.0686], ["C", 0.1667, 1.0, 0.0686], ["C", 0.3333, 0.3333, 0.0686], ["C", 0.5, 0.6667, 0.0686], ["C", 0.5, 0.1667, 0.0686], ["C", 0.6667, 0.5, 0.0686], ["C", 0.8333, 0.8333, 0.0686], ["C", 0.6667, 1.0, 0.0686], ["C", 0.8333, 0.3333, 0.0686], ["C", 0.0, 0.6667, 0.0686], ["C", 0.0, 0.1667, 0.0686], ["Si", 0.1667, 0.5, 0.11], ["Si", 0.3333, 0.8333, 0.11], ["Si", 0.1667, 1.0, 0.11], ["Si", 0.3333, 0.3333, 0.11], ["Si", 0.5, 0.6667, 0.11], ["Si", 0.5, 0.1667, 0.11], ["Si", 0.6667, 0.5, 0.11], ["Si", 0.8333, 0.8333, 0.11], ["Si", 0.6667, 1.0, 0.11], ["Si", 0.8333, 0.3333, 0.11], ["Si", 0.0, 0.6667, 0.11], ["Si", 0.0, 0.1667, 0.11], ["C", 0.1667, 0.6667, 0.1238], ["C", 0.3333, 0.0, 0.1238], ["C", 0.1667, 0.1667, 0.1238], ["C", 0.3333, 0.5, 0.1238], ["C", 0.5, 0.8333, 0.1238], ["C", 0.5, 0.3333, 0.1238], ["C", 0.6667, 0.6667, 0.1238], ["C", 0.8333, 0.0, 0.1238], ["C", 0.6667, 0.1667, 0.1238], ["C", 0.8333, 0.5, 0.1238], ["C", 0.0, 0.8333, 0.1238], ["C", 0.0, 0.3333, 0.1238], ["Si", 0.1667, 0.6667, 0.165], ["Si", 0.3333, 0.0, 0.165], ["Si", 0.1667, 0.1667, 0.165], ["Si", 0.3333, 0.5, 0.165], ["Si", 0.5, 0.8333, 0.165], ["Si", 0.5, 0.3333, 0.165], ["Si", 0.6667, 0.6667, 0.165], ["Si", 0.8333, 0.0, 0.165], ["Si", 0.6667, 0.1667, 0.165], ["Si", 0.8333, 0.5, 0.165], ["Si", 0.0, 0.8333, 0.165], ["Si", 0.0, 0.3333, 0.165], ["C", 1.0, 0.5, 0.1786], ["C", 0.1667, 0.8333, 0.1786], ["C", 0.0, 0.0, 0.1786], ["C", 0.1667, 0.3333, 0.1786], ["C", 0.3333, 0.6667, 0.1786], ["C", 0.3333, 0.1667, 0.1786], ["C", 0.5, 0.5, 0.1786], ["C", 0.6667, 0.8333, 0.1786], ["C", 0.5, 1.0, 0.1786], ["C", 0.6667, 0.3333, 0.1786], ["C", 0.8333, 0.6667, 0.1786], ["C", 0.8333, 0.1667, 0.1786], ["Si", 1.0, 0.5, 0.22], ["Si", 0.1667, 0.8333, 0.22], ["Si", 0.0, 0.0, 0.22], ["Si", 0.1667, 0.3333, 0.22], ["Si", 0.3333, 0.6667, 0.22], ["Si", 0.3333, 0.1667, 0.22], ["Si", 0.5, 0.5, 0.22], ["Si", 0.6667, 0.8333, 0.22], ["Si", 0.5, 1.0, 0.22], ["Si", 0.6667, 0.3333, 0.22], ["Si", 0.8333, 0.6667, 0.22], ["Si", 0.8333, 0.1667, 0.22], ["C", 0.1667, 0.6667, 0.2338], ["C", 0.3333, 0.0, 0.2338], ["C", 0.1667, 0.1667, 0.2338], ["C", 0.3333, 0.5, 0.2338], ["C", 0.5, 0.8333, 0.2338], ["C", 0.5, 0.3333, 0.2338], ["C", 0.6667, 0.6667, 0.2338], ["C", 0.8333, 0.0, 0.2338], ["C", 0.6667, 0.1667, 0.2338], ["C", 0.8333, 0.5, 0.2338], ["C", 0.0, 0.8333, 0.2338], ["C", 0.0, 0.3333, 0.2338], ["H", 0.1667, 0.6667, 0.2571], ["H", 0.3333, 0.0, 0.2571], ["H", 0.1667, 0.1667, 0.2571], ["H", 0.3333, 0.5, 0.2571], ["H", 0.5, 0.8333, 0.2571], ["H", 0.5, 0.3333, 0.2571], ["H", 0.6667, 0.6667, 0.2571], ["H", 0.8333, 0.0, 0.2571], ["H", 0.6667, 0.1667, 0.2571], ["H", 0.8333, 0.5, 0.2571], ["H", 0.0, 0.8333, 0.2571], ["H", 0.0, 0.3333, 0.2571], ["O", 0.6264, 0.2204, 0.8525], ["O", 0.6784, 0.9135, 0.702], ["O", 0.1209, 0.3899, 0.8129], ["Ta", 0.9075, 0.2751, 0.8184], ["Si", 0.4727, 0.7672, 0.7871], ["Ta", 0.146, 0.0344, 0.9264], ["N", 0.3882, 0.3359, 0.7969], ["N", 0.4471, 0.0685, 0.7738], ["Ta", 0.653, 0.1796, 0.7681], ["O", 0.0189, 0.5005, 0.6351], ["N", 0.3041, 0.083, 0.8319], ["O", 0.6125, 0.836, 0.7652], ["Si", 0.5423, 0.1529, 0.6582], ["Si", 0.4677, 0.5004, 0.7163], ["N", 0.4003, 0.57, 0.8529], ["N", 0.515, 0.9985, 0.9616], ["O", 0.3408, 0.7686, 0.7704], ["Ta", 0.7251, 0.4444, 0.8445], ["O", 0.9234, 0.4406, 0.843], ["N", 0.3065, 0.1749, 0.9586], ["O", 0.7261, 0.2439, 0.9058], ["O", 0.6432, 0.9922, 0.9167], ["O", 0.997, 0.7067, 0.7248], ["N", 0.057, 0.16, 0.9155], ["Ta", 0.6685, 0.681, 0.6599], ["O", 0.4783, 0.3583, 0.7074], ["N", 0.0117, 0.6088, 0.9179], ["Si", 0.3218, 0.3426, 0.9493], ["Si", 0.3425, 0.2001, 0.7009], ["Si", 0.1439, 0.7014, 0.7158], ["O", 0.6267, 0.2965, 0.6362], ["O", 0.0309, 0.0072, 0.634], ["O", 0.1498, 0.6682, 0.6813], ["O", 0.5214, 0.5255, 0.635], ["N", 0.1638, 0.3291, 0.9641], ["N", 0.8565, 0.1785, 0.9623], ["Ta", 0.6696, 0.0799, 0.8765], ["Ta", 0.1894, 0.0013, 0.6551], ["Si", 0.3142, 0.899, 0.7601], ["N", 0.5176, 0.3787, 0.8645], ["O", 0.6706, 0.3172, 0.9637], ["O", 0.0017, 0.029, 0.9641], ["Ta", 0.2939, 0.4049, 0.8271], ["O", 0.0335, 0.245, 0.7498], ["Si", 0.1417, 0.6804, 0.9442], ["N", 0.9912, 0.8604, 0.9139], ["N", 0.7612, 0.301, 0.7998], ["O", 0.9143, 0.3725, 0.7111], ["O", 0.8316, 0.6556, 0.9608], ["O", 0.2913, 0.7659, 0.9254], ["N", 0.6743, 0.1627, 0.682], ["O", 0.1082, 0.1185, 0.7893], ["Ta", 0.4861, 0.5215, 0.8883], ["O", 0.7776, 0.7394, 0.6967], ["N", 0.5933, 0.5911, 0.7437], ["O", 0.7412, 0.1252, 0.7384], ["Ta", 0.2824, 0.1045, 0.7919], ["N", 0.958, 0.1617, 0.683], ["N", 0.9141, 0.9424, 0.7472], ["O", 0.5043, 0.6059, 0.6885], ["O", 0.3517, 0.6751, 0.9674], ["O", 0.6658, 0.3049, 0.737], ["Ta", 0.4197, 0.1556, 0.8642], ["N", 0.3235, 0.3866, 0.9124], ["Ta", 0.5551, 0.5143, 0.7842], ["O", 0.1754, 0.8453, 0.6333], ["Ta", 0.8599, 0.6635, 0.9176], ["Si", 0.0109, 0.1828, 0.9502], ["O", 0.1578, 0.4345, 0.677], ["O", 0.8202, 0.1513, 0.6321], ["O", 0.088, 0.9364, 0.6901], ["O", 0.2985, 0.4351, 0.7259], ["Ta", 0.4266, 0.7755, 0.8579], ["Ta", 0.7187, 0.8119, 0.7301], ["O", 0.456, 0.9869, 0.8736], ["O", 0.0571, 0.5363, 0.9658], ["O", 0.8141, 0.6664, 0.6363], ["N", 0.1675, 0.9121, 0.7734], ["Si", 0.9731, 0.0951, 0.7691], ["N", 0.4644, 0.8271, 0.8203], ["N", 0.6971, 0.5457, 0.8127], ["O", 0.8649, 0.1131, 0.7922], ["O", 0.2078, 0.6958, 0.8638], ["O", 0.1938, 0.2768, 0.8599], ["O", 0.1541, 0.8191, 0.9639], ["O", 0.6567, 0.6031, 0.9095], ["O", 0.6361, 0.8977, 0.8654], ["Ta", 0.0983, 0.3873, 0.7213], ["O", 0.4772, 0.7028, 0.9035], ["O", 0.3204, 0.1596, 0.6298], ["N", 0.6874, 0.8497, 0.6405], ["O", 0.4661, 0.4743, 0.9645], ["O", 0.3031, 0.6454, 0.636], ["Si", 0.1576, 0.3084, 0.8933], ["O", 0.2299, 0.2231, 0.6783], ["Ta", 0.487, 0.8124, 0.9379], ["Ta", 0.0325, 0.554, 0.8781], ["Si", 0.1594, 0.5688, 0.6563], ["O", 0.6371, 0.8171, 0.9635], ["O", 0.2489, 0.122, 0.7304], ["Si", 0.7481, 0.2465, 0.714], ["O", 0.8443, 0.1652, 0.8527], ["O", 0.2831, 0.0915, 0.8966], ["O", 0.5046, 0.0164, 0.6355], ["O", 0.4381, 0.5986, 0.7948], ["O", 0.1479, 0.5707, 0.7343], ["O", 0.0828, 0.4086, 0.8902], ["N", 0.2685, 0.8702, 0.7248], ["Si", 0.1142, 0.2645, 0.6651], ["Ta", 0.0853, 0.9108, 0.7329], ["N", 0.8444, 0.5755, 0.8751], ["Ta", 0.6852, 0.166, 0.9438], ["Ta", 0.7691, 0.0497, 0.6684], ["N", 0.3885, 0.1046, 0.6782], ["O", 0.145, 0.3063, 0.6316]]}, "definitions": "The barrier for holes is the channel's valence edge less the insulator's, and that for electrons is the insulator's conduction edge less the channel's. By our own rule, the glass's valence edge passes over one filled level for every 20 anions, which in oxides usually puts it 0.2 to 0.7 eV under the highest, and with nitrogen can put it further. Its conduction edge passes over up to as many empty levels that are spread over fewer than ten atoms.", "run_times": ["r²SCAN and HSE06 on the channel's crystal (8 atoms): 8 s on 16 vCPUs (Intel Xeon).", "melt, quench and vibrations of the glass with PET-MAD, 6 runs (105 atoms): 1,956 to 2,543 s each on 4 vCPUs (AMD EPYC).", "r²SCAN relaxation of the glass in the DFT code, 6 runs (105 atoms): 209 to 774 s each on 16 vCPUs (Intel Xeon).", "levels of the glass in the DFT code, once with HSE06 and twice with dielectric-dependent PBE0, 6 runs (105 atoms): 257 to 499 s each on 16 vCPUs (Intel Xeon).", "melt and quench of the insulator on the channel with PET-MAD, 10 runs (283 atoms): 594 to 4,422 s each on 16 vCPUs (AMD EPYC, Intel Xeon).", "r²SCAN relaxation of the stack in the DFT code, 10 runs (379 atoms): 228 to 555 s each on 16 vCPUs (Intel Xeon)."]}